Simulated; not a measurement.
{"formula": "SiH2SeS", "space_group": "P1", "property": "band gap", "method": {"name": "HSE06, without phonons or spin–orbit coupling, but for the values that name the coupling", "program": "dft", "known_error": "In our tests on 150 semiconductors to which it gave 1 to 4 eV, HSE06 missed the measured gap by 0.3 eV on average, and was up to about 1 eV too narrow in ionic ones."}, "notes": ["Coordinates of k are in the reciprocal axes of the conventional cell."], "structure": {"cell": {"a": 3.413, "b": 3.513, "c": 7.951, "alpha": 102.58, "beta": 102.25, "gamma": 90.76}, "sites": [["Si", "1a", 0, 0, 0], ["H", "1a", 0.6777, 0.2089, 0.5333], ["H", "1a", 0.8066, 0.325, 0.4954], ["Se", "1a", 0.0987, 0.5962, 0.1927], ["S", "1a", 0.4118, 0.9107, 0.8238]], "relaxed_in": "r²SCAN+rVV10", "starting_structure": "a calculated one from the Alexandria database"}, "values": {"band_gap_eV": 1.61, "gap_type": "indirect", "valence_top_at": "zone-boundary point k = (0, 0.5, 0)", "conduction_bottom_at": "zone-boundary point k = (0, 0, 0.5)", "least_direct_gap_eV": 2.11, "least_direct_gap_at": "zone-boundary point k = (0, 0.5, 0)", "band_gap_with_spin_orbit_eV": 1.62}, "ground_state": {"method": "r²SCAN+rVV10", "program": "dft", "energy_above_hull_meV_per_atom": 57, "band_gap_eV": 1.04, "magnetic_order": "none"}, "notes_on_the_results": {"notes": ["The gap with spin–orbit coupling is HSE06's, plus the 0.01 eV that the coupling adds to the gap in r²SCAN on this structure."]}, "run_times": {"this_property": ["HSE06 single point with band energies (5 atoms, 192 k-points, bands at 4 k-points): 18 s on 16 vCPUs (Intel Xeon).", "r²SCAN single point, 2 runs (5 atoms): 8 s (120 k-points) and 22 s (432 k-points) on 4 vCPUs (Intel Xeon).", "r²SCAN single point with band energies, 3 runs (5 atoms, 120 k-points): from 7 s (bands at 15 k-points) to 23 s (bands at 335 k-points) on 4 vCPUs (Intel Xeon), summing to 38 s.", "r²SCAN+SOC single point with band energies (5 atoms, 120 k-points, with a search for the band edges over many further k-points): 10 s on 16 vCPUs (Intel Xeon).", "Together these used 12 vCPU-minutes.", "Of these, the runs added for a study of the band edges with spin–orbit coupling (methods run: r²SCAN, r²SCAN+SOC) used 7.2 vCPU-minutes.", "A calculation may also rest on runs that weren't added for it."]}}